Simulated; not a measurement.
{"formula": "Cu5Ge", "space_group": "Cmmm", "property": "Bader charges", "method": {"name": "r²SCAN, with Bader's analysis of the density", "program": "our DFT code", "known_error": "In our tests on over 100 crystals, our DFT code's and VASP's mean charges of an element differed by 0.01 e in the median, and by about 0.3 e at most, in perchlorates, where our DFT code's match a calculation with all the electrons."}, "notes": ["A Bader charge is not an oxidation state: in a salt it's usually smaller, and in an alloy it also counts how the atoms share the space.", "Our own script averages the atoms' charges, and gives any maximum of the density on a bond between two like atoms of a non-metal or metalloid to those atoms.", "Electrons between the atoms, as in an electride, count as an atom's unless the density has a maximum there."], "values": {"mean_charges_e": {"Cu": 0.01, "Ge": -0.07}, "mean_basin_volumes_Å3": {"Cu": 11.5, "Ge": 14.6}}, "structure": {"cell": {"a": 3.673, "b": 10.711, "c": 3.671}, "sites": [["Cu", "2a", 0, 0, 0], ["Cu", "4i", 0, 0.3301, 0], ["Cu", "4j", 0, 0.1663, 0.5], ["Ge", "2c", 0.5, 0, 0.5]], "relaxed_in": "r²SCAN", "starting_structure": "a calculated one from the Alexandria database"}, "ground_state": {"method": "r²SCAN", "program": "our DFT code", "energy_above_hull_meV_per_atom": 18, "magnetic_order": "none"}, "run_times": {"this_property": ["Our DFT code, r²SCAN single point with Bader charges (6 atoms, 1,200 k-points): 28 s on 4 vCPUs (AMD EPYC)."]}}